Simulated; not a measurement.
{"formula": "Ce2H4Se", "space_group": "R-3m", "property": "band gap", "method": {"name": "HSE06, without phonons or spin–orbit coupling", "program": "dft", "known_error": "We have no test on such magnets, and in our tests on 44 magnetic insulators of 3d metals HSE06 missed the measured gap by 0.7 eV on average."}, "notes": ["The remaining notes are on the crystal's structure and ground state.", "r²SCAN leaves the 4f electron of trivalent Ce at the Fermi level, which can make an insulator a metal. A partly filled 4f shell has several states in r²SCAN, and a calculation can end in one that is up to 0.1 eV per atom above the lowest.", "r²SCAN can choose the wrong magnetic order, or give one to a crystal that really has none."], "caution": "The crystal's structure or ground state is in some doubt; see the notes after the results.", "structure": {"cell": {"a": 3.984, "c": 22.434}, "sites": [["Ce", "6c", 0, 0, 0.2426], ["H", "6c", 0, 0, 0.1361], ["H", "6c", 0, 0, 0.4334], ["Se", "3a", 0, 0, 0]], "relaxed_in": "r²SCAN", "starting_structure": "a calculated one, made by putting other elements into a structure from the Materials Project or the Crystallography Open Database and relaxing it with the learned potential PET-OMat"}, "values": {"band_gap_eV": 2.78, "gap_type": "direct", "valence_top_at": "Γ", "conduction_bottom_at": "Γ", "least_direct_gap_eV": 2.78}, "ground_state": {"method": "r²SCAN", "program": "dft", "energy_above_hull_meV_per_atom": 0, "band_gap_eV": 0.53, "magnetic_order": "ferromagnetic", "kind_of_order_is_decided_in_this_method": false}, "notes_on_the_results": {"notes": ["Both edges belong to the majority spin.", "HSE06 was started in more than one way, since it can stay in whichever state of an open shell it begins with.", "The run that is given began from a filling of the orbitals that a search in PBEsol+U had found, with a U on the d or f orbitals in its semilocal first stage alone.", "It ends 37 meV per atom below the state that HSE06 reaches from r²SCAN's moments alone, on the same structure.", "The remaining notes are on the crystal's structure and ground state.", "The magnetic order is undecided, since an order that lay near or below parallel spins in rougher runs has no final run on this structure.", "The magnetic order is in doubt, since the runs that ranked the orders may have filled the orbitals differently.", "A distortion to a lower symmetry strains the crystal by up to 0.6% and shifts atoms by up to 0.02 Å, which is averaged out in the structure that is given."]}, "run_times": {"this_property": ["HSE06 single point with band energies, 2 runs (7 atoms, 81 k-points, bands at 9 k-points, spin-polarised): 74 s to 5.6 min each on 16 vCPUs (Intel Xeon).", "PBEsol+U single point (7 atoms, 30 k-points, spin-polarised): 14 s on 4 vCPUs (Intel Xeon).", "PBEsol+U single point (7 atoms, 30 k-points, spin-polarised): 4 s on 16 vCPUs (Intel Xeon).", "PBEsol+U search for the lowest filling of the orbitals (7 atoms, 30 k-points, spin-polarised, light settings): 14 s on 4 vCPUs (Intel Xeon).", "Together these used 1.9 vCPU-hours."]}}